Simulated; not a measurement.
{"formula": "BaPdO3", "space_group": "P6_3cm", "property": "spontaneous polarisation and its reversal", "method": {"name": "r²SCAN, by the Berry phase along a path from a relaxed non-polar structure, at 0 K", "program": "The DFT code, with our own scripts for that structure, the path, the branch and the barrier", "known_error": "In our tests on 22 ferroelectric phases, the polarisation at 0 K was typically 28% from the one measured at finite temperature and usually too high, by half or more in all five with barriers under 5 meV per atom. At worst it was 6.6 times the measured one in SrBi₂Ta₂O₉ and 3.5 times in Sn₂P₂S₆, or 1.9 and 2.3 times other published values, which we took up only after seeing those misses. No measurement tests the barrier or the field."}, "notes": ["The polarisation is the change from the reference, a non-polar structure halfway to the reversed crystal, on the one branch that the Berry phase follows over 7 points of a path from there to the crystal, which are interpolated and not relaxed. It is the charge that this route carries, and one that moves other atoms, or turns whole molecules, can give another size or the opposite sign.", "The reference was relaxed with its symmetry held, and is given with its own axes, origin and order of sites.", "The shifts of the crystal's sites run from the reference to the crystal, and are measured from the mean of the O atoms.", "The reference is the top of the path. Another route could be easier.", "The ideal field comes from the path's steepest slope of the energy against the polarisation, with the whole crystal turning over at once. Real crystals switch at far lower fields, by moving the walls between domains, if they don't break down first.", "The search went on to far references, which take a large shear, or a shift of over 1.2 Å for some atom or 0.56 Å as a root mean square.", "Of four far references that were found, DFT was given only the nearest two.", "References were sought only in the crystal's primitive cell. An antipolar order that needs a larger cell wasn't tried, and could lie far lower, even below the crystal.", "The remaining notes are on the crystal's structure and ground state.", "In our tests on compounds of Rh, Ir, Pd, Pt or Au with oxygen or a halogen, the gap in r²SCAN was typically 30 to 50% narrower than HSE06's, which may itself be too wide."], "values": {"spontaneous_polarisation_μC_per_cm2": 9.6, "switching_barrier_upper_bound_meV_per_atom": 4.1, "polar_well_depth_upper_bound_meV_per_atom": 4.1, "ideal_switching_field_upper_bound_MV_per_cm": 7.0, "its_components_along_the_axes_μC_per_cm2": {"c": -9.6}, "quanta_between_branches_μC_per_cm2": {"c": 19.0}, "shifts_along_the_polarisation_Å": {"Ba": 0.17, "Pd1": 0.15, "Pd2": -0.07, "O1": 0.15, "O2": -0.08}, "reference_band_gap_eV": 1.9, "reference_energy_above_the_crystal_meV_per_atom": 4.1, "reference_structure": {"space_group": "P-3c1", "cell": {"a": 9.858, "c": 5.349}, "sites": [["Ba", "6f", 0.3312, 0, 0.25], ["Pd", "2b", 0, 0, 0], ["Pd", "4d", "1/3", "2/3", 0.118], ["O", "6f", 0.8464, 0, 0.25], ["O", "12g", 0.1804, 0.5139, 0.8701]]}}, "structure": {"cell": {"a": 9.858, "c": 5.367}, "sites": [["Ba", "6c", 0.3343, 0, 0], ["Pd", "2a", 0, 0, 0.1353], ["Pd", "4b", "1/3", "2/3", 0.3542], ["O", "6c", 0.1528, 0, 0.3833], ["O", "12d", 0.1809, 0.5138, 0.6063]], "relaxed_in": "r²SCAN", "starting_structure": "a guess, made by putting other elements into another crystal's structure, and relaxing or resizing it with learned potentials"}, "ground_state": {"method": "r²SCAN", "program": "dft", "energy_above_hull_meV_per_atom": 0, "magnetic_order": "none"}, "notes_on_the_results": {"notes": ["The path has a gap at every point that was calculated.", "Another reference, in space group P6_322, lies 28.0 meV per atom above the crystal. Its unrelaxed path's barrier is 28.0 meV per atom. By that route the polarisation would be 28.6 μC/cm² along −c, since other atoms end in other places, and so more or less charge is carried across the crystal.", "Another reference, in space group P6_3/mcm, lies 186 meV per atom above the crystal. It gives no polarisation, since it has no gap, or one under 0.15 eV, in r²SCAN (whose gaps are usually too narrow).", "A far one, in space group Cmcm, lies 358 meV per atom above the crystal. It gives no polarisation, since it has no gap, or one under 0.15 eV, in r²SCAN (whose gaps are usually too narrow)."]}, "run_times": {"this_property": ["r²SCAN relaxation, 10 runs (30 atoms): from 12 s (36 k-points, 4 steps) to 98 s (80 k-points, 8 steps) on 16 vCPUs (Intel Xeon), summing to 7.2 min.", "r²SCAN single point, 3 runs (30 atoms): from 13 s (112 k-points) to 28 s (250 k-points) on 16 vCPUs (Intel Xeon), summing to 65 s.", "r²SCAN single point (30 atoms, 112 k-points): 81 s on 4 vCPUs (Intel Xeon).", "r²SCAN single point with band energies, 5 runs (30 atoms): from 14 s (36 k-points, bands at 26 k-points) to 54 s (36 k-points, bands at 41 k-points) on 16 vCPUs (Intel Xeon), summing to 2.9 min.", "r²SCAN single point with Berry-phase polarisation, 13 runs (30 atoms, 54 k-points): 54 to 73 s each on 4 vCPUs (Intel Xeon), summing to 13 min.", "The learned potential PET-OMat, screening of polarisation-switching paths (30 atoms, 4 paths): 62 s on 4 vCPUs (AMD EPYC).", "Together these used 4.0 vCPU-hours."]}}